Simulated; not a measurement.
{"formula": "Rb2ReBr5F", "space_group": "I4mm", "property": "electric field gradients and quadrupole couplings", "method": {"name": "r²SCAN+rVV10", "program": "dft", "known_error": "In our tests on 74 crystals, none a known magnet or with a U, 83 quadrupole couplings lay typically 10% from the measured ones, but small ones can be far off, and in four salts with nearly degenerate d orbitals Fe's Mössbauer splittings were mostly 1.6 to 3 times too large."}, "notes": ["The gradients are for atoms at rest. Vzz is the tensor's principal value of largest size. A coupling is the size of eQVzz/h, for the isotope's tabulated quadrupole moment Q (Stone, IAEA, INDC(NDS)-0833, 2021). A site's number counts its element's sites in the structure's order. The gradients are calculated with harder PAW data than usual, which can change the gradients at elements other than Re by about a tenth.", "Spin–orbit coupling is left out, which can move the gradients at and beside Re. In our tests it moved some heavy elements' by next to nothing, and Bi's in Bi₂Se₃ by over half.", "The gradients are those of the magnetic state, whose order, uneven filling of the orbitals or slight distortion can give a site a gradient or an asymmetry that the structure's symmetry forbids. Where it makes a site's atoms differ, the largest is given. An NQR line leaves out the hyperfine field of that order, which would split it.", "The remaining notes are on the crystal's structure and ground state.", "Without a U, the gap in r²SCAN+rVV10 of a compound with moments on an open d shell can be several times too narrow.", "The magnetic orders were compared without spin–orbit coupling, which is strong on Re, and can change which is lowest.", "r²SCAN+rVV10 can choose the wrong magnetic order, or give one to a crystal that really has none."], "values": {"sites": {"Rb": {"Vzz_1e21_V_per_m2": 1.27, "asymmetry": 0.02, "isotope": "87Rb", "quadrupole_coupling_size_MHz": 4.11, "highest_NQR_line_MHz": 2.05}, "Re": {"Vzz_1e21_V_per_m2": -15.4, "asymmetry": 0.0, "Vzz_axis": "along c (towards a neighbouring F)", "isotope": "187Re", "quadrupole_coupling_size_MHz": 721, "highest_NQR_line_MHz": 216}, "Br1": {"Vzz_1e21_V_per_m2": 27.6, "asymmetry": 0.0, "isotope": "79Br", "quadrupole_coupling_size_MHz": 206, "highest_NQR_line_MHz": 103}, "Br2": {"Vzz_1e21_V_per_m2": 30.4, "asymmetry": 0.01, "isotope": "79Br", "quadrupole_coupling_size_MHz": 227, "highest_NQR_line_MHz": 114}, "F": {"Vzz_1e21_V_per_m2": 11.2, "asymmetry": 0.0}}}, "structure": {"cell": {"a": 7.353, "c": 10.092}, "sites": [["Rb", "4b", 0, 0.5, 0], ["Re", "2a", 0, 0, 0.2484], ["Br", "2a", 0, 0, 0.0007], ["Br", "8c", 0.2422, 0.2422, 0.2512], ["F", "2a", 0, 0, 0.4415]], "relaxed_in": "r²SCAN+rVV10", "starting_structure": "a calculated one from the Alexandria database"}, "ground_state": {"method": "r²SCAN+rVV10", "program": "dft", "energy_above_hull_meV_per_atom": 36, "magnetic_order": "antiferromagnetic"}, "notes_on_the_results": {"notes": ["By Löwdin's projections, Re's d orbitals hold 5.28 electrons, and dxy + dx²−y² − (dxz + dyz)/2 − dz² is +0.12, with z along the axis of Vzz. These counts move charge from anions to cations, so they compare only between sites with like neighbours, and to about 0.03 electron. A positive imbalance makes Vzz more positive, but uneven p orbitals, which aren't counted, often outweigh it."]}, "run_times": {"this_property": ["r²SCAN+rVV10 single point with electric field gradients (18 atoms, 72 k-points, spin-polarised, 800 eV cutoff): 67 s on 16 vCPUs (AMD EPYC).", "r²SCAN+rVV10 single point (18 atoms, 72 k-points, spin-polarised): 43 s on 16 vCPUs (Intel Xeon).", "Together these used 29 vCPU-minutes."]}}